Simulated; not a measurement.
{"formula": "HgMnCl6", "space_group": "R-3m", "property": "band gap", "method": {"name": "HSE06, without phonons or spin–orbit coupling, but for the values that name the coupling", "program": "dft", "known_error": "In our tests on 44 magnetic insulators of 3d metals, HSE06 missed the measured gap, mostly an edge of absorption, by 0.7 eV on average, and was usually too wide."}, "notes": ["Whether the gap is direct is judged in the zone of the magnetic cell, which is twice as large as the crystal's primitive cell and folds its bands.", "That is with the moments along c, and is only an estimate, since a magnet's band edges may be other states in the two methods.", "The remaining notes are on the crystal's structure and ground state.", "r²SCAN+U+rVV10 can choose the wrong magnetic order, or give one to a crystal that really has none."], "structure": {"cell": {"a": 12.234, "c": 6.505}, "sites": [["Hg", "3a", 0, 0, 0], ["Mn", "3b", 0, 0, 0.5], ["Cl", "18h", 0.0883, 0.9117, 0.2937]], "relaxed_in": "r²SCAN+U+rVV10 (U = 1.7 eV on Mn)", "starting_structure": "a calculated one from the Alexandria database"}, "values": {"band_gap_eV": 1.86, "gap_type": "indirect", "least_direct_gap_eV": 1.9, "band_gap_with_spin_orbit_eV": 1.83, "sizes_of_the_largest_moments_within_atomic_spheres_μB": {"Mn": 3.22}}, "ground_state": {"method": "r²SCAN+U+rVV10", "program": "dft", "energy_above_hull_meV_per_atom": 145, "band_gap_eV": 0.99, "band_gap_with_spin_orbit_eV": 0.97, "magnetic_order": "antiferromagnetic"}, "notes_on_the_results": {"notes": ["The gap with spin–orbit coupling is HSE06's, less the 0.03 eV that the coupling takes from the gap in r²SCAN+U+rVV10 on this structure."]}, "run_times": {"this_property": ["HSE06 single point with band energies (16 atoms, 18 k-points, bands at 4 k-points, spin-polarised): 81 s on 32 vCPUs (Intel Xeon)."]}}